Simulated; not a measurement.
{"formula": "La2WO6", "space_group": "Pmn2_1", "property": "point defect", "of": {"defect": "C on O's site", "site": ["O", "4b", 0.2416, 0.798, 0.231]}, "method": {"name": "HSE06 supercell at one k-point, with the atoms held where r²SCAN left them after a search in PBEsol, and corrected for its size", "program": "VASP 6.6.1, with our DFT code for the band gap and the permittivities, and pydefect 0.10.1 for the correction", "known_error": "Only two deep acceptors' levels were checked, which were 0.06 and 0.13 eV deeper than measured."}, "notes": ["In such a compound of W, HSE06's gap may be too wide as well as too narrow, and the levels' depths err with it.", "The remaining notes are on the crystal's structure and ground state.", "A real form can lie above another if it is made at high pressure or temperature. DFT can also misrank two forms, as r²SCAN puts rutile above anatase, and hcp Co above bcc.", "In a wide-gap oxide of Ti, V, Nb, Ta, Mo or W, the gap in r²SCAN is typically 0 to 15% below the measured edge of absorption, by our tests."], "caution": "Some of these results are doubtful; see the notes after them.", "structure": {"cell": {"a": 16.578, "b": 8.89, "c": 5.529}, "sites": [["La", "2a", 0, 0.0371, 0], ["La", "2a", 0, 0.7106, 0.4158], ["La", "4b", 0.1598, 0.0059, 0.5065], ["La", "4b", 0.1811, 0.3411, 0.0371], ["W", "2a", 0, 0.2492, 0.5205], ["W", "4b", 0.1682, 0.7299, 0.989], ["O", "2a", 0, 0.0077, 0.5414], ["O", "2a", 0, 0.4482, 0.5373], ["O", "4b", 0.0794, 0.2117, 0.2743], ["O", "4b", 0.0837, 0.2139, 0.7565], ["O", "4b", 0.0957, 0.874, 0.17], ["O", "4b", 0.0996, 0.7709, 0.7283], ["O", "4b", 0.1108, 0.5828, 0.1494], ["O", "4b", 0.2296, 0.572, 0.8593], ["O", "4b", 0.2416, 0.798, 0.231], ["O", "4b", 0.2449, 0.8608, 0.7701]], "relaxed_in": "r²SCAN", "starting_structure": "a measured one from the Crystallography Open Database"}, "values": {"host_band_gap_eV": 4.34, "stable_charges": null, "transition_levels": [{"charges": "+4/+3", "above_valence_band_eV": 2.91, "below_conduction_band_eV": 1.42}, {"charges": "+3/0", "above_valence_band_eV": null, "below_conduction_band_eV": null}, {"charges": "0/-2", "above_valence_band_eV": 3.13, "below_conduction_band_eV": 1.21}]}, "ground_state": {"method": "r²SCAN", "program": "our DFT code", "energy_above_hull_meV_per_atom": 7, "magnetic_order": "none"}, "notes_on_the_results": {"notes": ["Charges from +4 to −2 were calculated, in a supercell of 108 atoms whose images lie 10.5 Å apart. There, at one mean-value k-point, away from Γ, VASP relaxed 23 defect structures with PBEsol, and then, with r²SCAN, the best at each charge that the defect held. A relaxation stops, often at its first step in the second functional, once it is predicted to gain under 4 meV more in the first or 8 meV in the second, and that gain is counted. One that runs out of steps may have up to 50 meV left. The size correction (after Kumagai and Oba) uses a static permittivity of 18 to 25 by axis. Of three sites it is on the one that is lowest at a charge of −2, by 0.28 and 0.84 eV in PBEsol. Its other charges were started only there, and on another site its levels may differ. Of the ten sites that O has, only three were calculated.", "VASP then ran HSE06 on seven of the defect's structures and on the perfect cell, with the atoms held. Those are the states that were stable in r²SCAN or might become so, and the hybrid hasn't tested any other charge. The valence-band top is the perfect cell's highest level, moved by r²SCAN's step from its k-point to the true top, and the gap of 4.3 eV is HSE06's by our DFT code. These values leave out spin–orbit coupling, which narrows the ground state's gap by 0.04 eV.", "The study in r²SCAN has these doubts. The closed shell at a charge of +2 came out unstable beside a stable open one, from whose structure it wasn't started. So a lower form or spin of it may have been missed, and its energy and levels aren't settled. That charge may be the lowest in mid-gap, so the energy there isn't settled. The hybrid ran only on its structures, so a level beside a charge of +2 isn't settled here either.", "As the Fermi level rises through the gap, the defect's charge seems to go from +4 to +3, then 0, then −2. (+4/+3) lies 2.91 eV above the valence-band top and 1.42 eV below the conduction-band bottom. (+3/0) isn't settled, and came out 3.01 eV above the valence-band top and 1.33 eV below the conduction-band bottom. It takes more than one electron at once, but there the charge +2 lies 0.09 eV higher and +1 lies 0.03 eV higher, so near that a negative U isn't shown. (0/−2) lies 3.13 eV above the valence-band top and 1.21 eV below the conduction-band bottom. It takes more than one electron at once (negative U), and there the charge −1 lies 0.37 eV higher.", "Counting from the valence-band top, the study from r²SCAN's energies, in the same gap, has (+4/+1) at 2.79 eV; (+1/0) at 2.97 eV; (0/−2) at 3.06 eV. Not all of that study's levels are settled.", "At a charge of −2, it has 1 W at 1.84 Å and 3 La at 2.47 to 2.59 Å, where O had 1 W at 1.91 Å and 3 La at 2.46 to 2.75 Å. At a charge of 0, it has 1 O at 1.53 Å, 1 W at 1.90 Å and 1 La at 2.63 Å, where O had 1 W at 1.91 Å and 3 La at 2.46 to 2.75 Å (of which 2 La are now 2.77 to 2.98 Å away), and lies 0.6 Å off the site. At a charge of +3, with one unpaired electron and 57% of the atoms' spin on one W and one C, it has 2 O at 1.33 Å, 1 W at 2.06 Å and 1 La at 2.90 Å, where O had 1 W at 1.91 Å and 3 La at 2.46 to 2.75 Å (of which 2 La are now 3.27 to 4.05 Å away), and lies 1.5 Å off the site, and one O atom has moved 1.6 Å towards the defect's site. At a charge of +4, it has 2 O at 1.28 Å, where O had 1 W at 1.91 Å and 3 La at 2.46 to 2.75 Å (of which 3 La are now 2.95 to 3.60 Å away and 1 W is now 2.11 Å away), and lies 1.2 Å off the site, and one O atom has moved 2.2 Å towards the defect's site.", "At a charge of +4, HSE06 leaves a force of 1.2 eV/Å, net of any in the perfect cell, on an atom, so that state might gain up to some tenths of an eV by relaxing.", "No charge more positive than +4 was calculated, though it may reach one, so a level may be missing. Only the nearest neighbours are listed, so longer bonds may be left out.", "The remaining notes are on the crystal's structure and ground state.", "The crystal lies 7 meV per atom above another structure of this formula, one from the Materials Project in space group P2_12_12_1."]}, "run_times": {"this_property": ["Our DFT code, r²SCAN single point (54 atoms, 12 k-points): 43 s on 4 vCPUs (AMD EPYC).", "Our DFT code, HSE06 single point with band energies (54 atoms, 8 k-points, bands at 2 k-points): 6.3 min on 32 vCPUs (AMD EPYC).", "Our DFT code, r²SCAN single point with band energies (54 atoms, 30 k-points, bands at 4 k-points): 30 s on 16 vCPUs (AMD EPYC).", "Our DFT code, r²SCAN DFPT Γ-point phonons, permittivity and Born charges with their ground state (54 atoms, 12 k-points, further k-points of its own for the field's response): 8.0 min on 16 vCPUs (AMD EPYC).", "pydefect, finite-size charge corrections, 32 runs: 2 to 3 s each on 4 vCPUs, summing to 84 s.", "Its runs, timed or not, include those on the perfect crystal, and the semilocal search for the defect's structures."]}}